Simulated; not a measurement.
{"formula": "Pd8As2S", "space_group": "C2/m", "property": "orbital make-up of the electronic states", "method": {"name": "r²SCAN, with Löwdin's projections of the states", "program": "our DFT code", "known_error": "In our tests on 61 crystals, our DFT code and VASP agreed within 0.05 eV on a centre and 1 point on a share nine times in ten, but another choice of orbitals often changes a share by 10 to 60% of itself, and typically moves a centre by 0.1 eV, or by 0.3 for an early metal's d and 0.7 for a metal's p."}, "notes": ["Our DFT code projects the states on free atoms' orbitals, made orthogonal by Löwdin's method, and our own script averages over energy, so counts and shares are approximate.", "A shell's centre is the mean energy of the middle 80% of its filled states, over all its element's atoms, and its marks are the means around their 10% and 90% points. Its count includes its share of the bonds, so a formally empty shell has one too.", "Energies are from the Fermi level, and states are counted down to −12 eV, or −17 for As 4s, As 4p and S 3p. A shell may have gaps between its marks, so its centre is a mean and needn't be a level. Weight in a distant band can pull a mark far out, and the centre too.", "Densities of states are of both spins, and are converged to about 5%, except beside narrow peaks and in dips. Those at the Fermi level are averaged over about 0.1 eV, so beside a steep edge they take in its tail.", "The rest of the states lies in shells that aren't named, such as most elements' outer s, or in no orbital, as between the atoms. Most metals' empty p shells aren't projected on, so their neighbours' counts and shares take in part of that weight."], "values": {"filled_shells": {"Pd 4d": {"electrons_per_atom": 9.2, "centre_eV": -2.99, "lower_mark_eV": -5.3, "upper_mark_eV": -1.2}, "As 4s": {"electrons_per_atom": 1.6, "centre_eV": -12.37, "lower_mark_eV": -13.1, "upper_mark_eV": -5.0}, "As 4p": {"electrons_per_atom": 3.4, "centre_eV": -5.19, "lower_mark_eV": -6.8, "upper_mark_eV": -1.2}, "S 3p": {"electrons_per_atom": 4.4, "centre_eV": -5.58, "lower_mark_eV": -7.1, "upper_mark_eV": -1.0}}, "states_at_the_fermi_level_per_eV_per_atom": 0.5, "mean_states_per_eV_per_atom_in_ranges_from_the_fermi_level": {"−1.5 to 0 eV": 0.82, "−0.3 to 0 eV": 0.47, "0 to 0.3 eV": 0.41, "0 to 1.5 eV": 0.44}, "shares_at_the_fermi_level_percent": {"Pd 4d": 56, "As 4p": 15, "S 3p": 13, "As 4s": 4, "the rest": 12}, "states_at_the_fermi_level_per_eV_per_atom_of_its_element": {"Pd 4d": 0.38, "As 4s": 0.11, "As 4p": 0.4, "S 3p": 0.71}}, "structure": {"cell": {"a": 14.743, "b": 4.08, "c": 5.968, "beta": 110.09}, "sites": [["Pd", "4i", 0.0888, 0, 0.4458], ["Pd", "4i", 0.1716, 0, 0.9673], ["Pd", "4i", 0.2978, 0, 0.688], ["Pd", "4i", 0.4677, 0, 0.2005], ["As", "4i", 0.3241, 0, 0.3127], ["S", "2a", 0, 0, 0]], "relaxed_in": "r²SCAN", "starting_structure": "a calculated one from the Alexandria database"}, "ground_state": {"method": "r²SCAN", "program": "our DFT code", "energy_above_hull_meV_per_atom": 72, "magnetic_order": "none"}, "notes_on_the_results": {"notes": ["Within 1.5 eV of the Fermi level the density of states, per eV and atom and averaged over about 0.1 eV, is highest (1.97) at −1.45 eV. Within 1.5 eV of the Fermi level it is lowest (0.28) at the upper end of that range."]}, "run_times": {"this_property": ["Our DFT code, r²SCAN single point with density of states (11 atoms, 567 k-points, 3,468-point k-mesh for the density of states): 1.9 min on 16 vCPUs (Intel Xeon)."]}}